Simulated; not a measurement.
{"formula": "Hf2ON2", "space_group": "P1", "property": "band gap", "method": {"name": "HSE06, without phonons or spin–orbit coupling, but for the values that name the coupling", "program": "dft", "known_error": "In our tests on 150 semiconductors to which it gave 1 to 4 eV, HSE06 missed the measured gap by 0.3 eV on average, and was up to about 1 eV too narrow in ionic ones."}, "notes": ["The change that spin–orbit coupling makes to the gap is from HSE06 made self-consistent with it.", "Coordinates of k are in the reciprocal axes of the conventional cell."], "values": {"band_gap_eV": 3.18, "gap_type": "indirect", "valence_top_at": "zone-boundary point k = (0.5, −0.5, 0.5)", "conduction_bottom_at": "Γ", "least_direct_gap_eV": 3.28, "least_direct_gap_at": "Γ", "band_gap_with_spin_orbit_eV": 3.16, "least_direct_gap_with_spin_orbit_eV": 3.27}, "structure": {"cell": {"a": 8.692, "b": 8.697, "c": 8.7, "alpha": 109.37, "beta": 109.34, "gamma": 109.49}, "sites": [["Hf", "1a", 0, 0, 0], ["Hf", "1a", 0.0036, 0.5179, 0.5026], ["Hf", "1a", 0.0266, 0.2865, 0.7394], ["Hf", "1a", 0.2073, 0.7483, 0.9542], ["Hf", "1a", 0.2368, 0.9644, 0.6989], ["Hf", "1a", 0.2468, 0.4747, 0.213], ["Hf", "1a", 0.279, 0.247, 0.5212], ["Hf", "1a", 0.4467, 0.2072, 0.2286], ["Hf", "1a", 0.479, 0.4891, 0.9697], ["Hf", "1a", 0.4891, 0.9888, 0.4798], ["Hf", "1a", 0.5254, 0.7816, 0.7427], ["Hf", "1a", 0.7127, 0.758, 0.4595], ["Hf", "1a", 0.7366, 0.0313, 0.2706], ["Hf", "1a", 0.75, 0.5363, 0.786], ["Hf", "1a", 0.7831, 0.2551, 0.0304], ["Hf", "1a", 0.9613, 0.7106, 0.2399], ["O", "1a", 0.0248, 0.2603, 0.4729], ["O", "1a", 0.515, 0.4667, 0.23], ["O", "1a", 0.5309, 0.0499, 0.7612], ["O", "1a", 0.538, 0.2717, 0.5233], ["O", "1a", 0.7207, 0.2741, 0.2524], ["O", "1a", 0.7272, 0.7713, 0.2166], ["O", "1a", 0.771, 0.7657, 0.7174], ["O", "1a", 0.9739, 0.2244, 0.9381], ["N", "1a", 0.0355, 0.5057, 0.2595], ["N", "1a", 0.2217, 0.2407, 0.2615], ["N", "1a", 0.2239, 0.9655, 0.4418], ["N", "1a", 0.2326, 0.0178, 0.9558], ["N", "1a", 0.2501, 0.2285, 0.7573], ["N", "1a", 0.2671, 0.5458, 0.0071], ["N", "1a", 0.267, 0.7297, 0.7269], ["N", "1a", 0.4518, 0.7269, 0.4587], ["N", "1a", 0.4635, 0.9605, 0.219], ["N", "1a", 0.485, 0.5335, 0.7479], ["N", "1a", 0.7155, 0.449, 0.977], ["N", "1a", 0.7526, 0.9892, 0.0236], ["N", "1a", 0.7698, 0.0327, 0.5356], ["N", "1a", 0.9418, 0.483, 0.71], ["N", "1a", 0.9563, 0.7381, 0.5003], ["N", "1a", 0.9999, 0.7732, 0.0325]], "relaxed_in": "r²SCAN", "starting_structure": "a calculated one from the Materials Project"}, "ground_state": {"method": "r²SCAN", "program": "dft", "energy_above_hull_meV_per_atom": 1, "band_gap_eV": 2.44, "band_gap_with_spin_orbit_eV": 2.43, "magnetic_order": "none"}, "run_times": {"this_property": ["HSE06 single point with band energies (40 atoms, 3×3×3 k-mesh, bands at 8 k-points): 2.4 min on 32 vCPUs (AMD EPYC).", "HSE06 single point with band energies (40 atoms, 8 k-points, bands at 2 k-points): 77 s on 16 vCPUs (AMD EPYC).", "HSE06+SOC single point with band energies (40 atoms, 8 k-points, bands at 2 k-points): 10 min on 32 vCPUs (AMD EPYC).", "Together these used 7.1 vCPU-hours."]}}